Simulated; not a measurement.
{"formula": "Y4ZnGa3", "space_group": "Imm2", "property": "orbital make-up of the electronic states", "method": {"name": "r²SCAN, with Löwdin's projections of the states", "program": "our DFT code", "known_error": "In our tests on 61 crystals, our DFT code and VASP agreed within 0.05 eV on a centre and 1 point on a share nine times in ten, but another choice of orbitals often changes a share by 10 to 60% of itself, and typically moves a centre by 0.1 eV, or by 0.3 for an early metal's d and 0.7 for a metal's p."}, "notes": ["Our DFT code projects the states on free atoms' orbitals, made orthogonal by Löwdin's method, and our own script averages over energy, so counts and shares are approximate.", "A shell's centre is the mean energy of the middle 80% of its filled states, over all its element's atoms, and its marks are the means around their 10% and 90% points. Its count includes its share of the bonds, so a formally empty shell has one too.", "In our tests against measurement (in arXiv:1505.05245 and arXiv:2007.11150), r²SCAN put the d states of Zn and Cd 1.6 to 3.2 eV too high.", "Energies are from the Fermi level, and states are counted down to −17 eV. A shell may have gaps between its marks, so its centre is a mean and needn't be a level. Weight in a distant band can pull a mark far out, and the centre too.", "Densities of states are of both spins, and are converged to about 5%, except beside narrow peaks and in dips. Those at the Fermi level are averaged over about 0.1 eV, so beside a steep edge they take in its tail.", "The rest of the states lies in shells that aren't named, such as most elements' outer s, or in no orbital, as between the atoms. Most metals' empty p shells aren't projected on, so their neighbours' counts and shares take in part of that weight.", "The d shell of Y is wide enough to take in part of the neighbours' states, so its weight in the filled states and at the Fermi level can be too high."], "caution": "The crystal's structure or ground state is in some doubt; see the notes after the results.", "values": {"filled_shells": {"Y 4d": {"electrons_per_atom": 2.0, "centre_eV": -1.57, "lower_mark_eV": -5.4, "upper_mark_eV": -0.3}, "Zn 3d": {"electrons_per_atom": 9.9, "centre_eV": -7.13, "lower_mark_eV": -7.3, "upper_mark_eV": -7.0}, "Ga 4s": {"electrons_per_atom": 1.1, "centre_eV": -6.23, "lower_mark_eV": -8.1, "upper_mark_eV": -3.2}, "Ga 4p": {"electrons_per_atom": 2.6, "centre_eV": -1.79, "lower_mark_eV": -5.2, "upper_mark_eV": -0.5}}, "states_at_the_fermi_level_per_eV_per_atom": 0.58, "mean_states_per_eV_per_atom_in_ranges_from_the_fermi_level": {"−1.5 to 0 eV": 0.83, "−0.3 to 0 eV": 0.59, "0 to 0.3 eV": 0.61, "0 to 1.5 eV": 0.63}, "shares_at_the_fermi_level_percent": {"Y 4d": 70, "Ga 4p": 20, "Ga 4s": 1, "the rest": 8}, "states_at_the_fermi_level_per_eV_per_atom_of_its_element": {"Y 4d": 0.81, "Zn 3d": 0.015, "Ga 4s": 0.009, "Ga 4p": 0.31}}, "structure": {"cell": {"a": 4.039, "b": 4.308, "c": 21.902}, "sites": [["Y", "2a", 0, 0, 0], ["Y", "2a", 0, 0, 0.392], ["Y", "2b", 0, 0.5, 0.1441], ["Y", "2b", 0, 0.5, 0.7531], ["Zn", "2a", 0, 0, 0.5365], ["Ga", "2a", 0, 0, 0.8585], ["Ga", "2b", 0, 0.5, 0.2855], ["Ga", "2b", 0, 0.5, 0.6099]], "relaxed_in": "r²SCAN", "starting_structure": "a calculated one from the Materials Project"}, "ground_state": {"method": "r²SCAN", "program": "our DFT code", "energy_above_hull_meV_per_atom": 14, "magnetic_order": "ferromagnetic"}, "notes_on_the_results": {"notes": ["Within 1.5 eV of the Fermi level the density of states, per eV and atom and averaged over about 0.1 eV, is highest (1.28) at −0.70 eV. It stays above half of that from −1.33 to −0.28 eV. Within 1.5 eV of the Fermi level it is lowest (0.43) at the upper end of that range.", "The remaining notes are on the crystal's structure and ground state.", "DFT often gives a metal weak moments that the real one lacks, so this one's may not be real."]}, "run_times": {"this_property": ["Our DFT code, r²SCAN single point with density of states, 2 runs (8 atoms, 17×17×17 k-mesh for the density of states, spin-polarised): 2.8 min (9×9×9 k-mesh) and 4.6 min (14×14×14 k-mesh) on 16 vCPUs (AMD EPYC)."]}}